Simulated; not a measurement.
{"material": "amorphous Zr₄₃Hf₃₇Mg₂₀ oxynitride with 7% N", "family": "amorphous high-κ oxides", "design": {"base": "Zr", "second": "Mg", "second_percent": 20, "third": "Hf", "third_percent": 37, "fourth": null, "fourth_percent": 0, "nitrogen": 7}, "nominal_atomic_percent": {"Hf": 13.51, "Mg": 7.3, "N": 4.44, "O": 59.05, "Zr": 15.7}, "method": "The learned potential PET-MAD-S 1.6 cooled 6 melts of about 98 atoms (starting temperature 4200 to 4500 K) at 93 to 300 K/ps, with its pressure corrected to DFT's, to 45% of their starting temperature, and then to 300 K in a few ps. r²SCAN+rVV10 then relaxed each glass's atoms and volume at 0 K. Springs kept the hot anions from pairing. So fast a quench leaves more disorder than a real glass has, and the composition may really crystallise or unmix. VASP then calculated the cells in r²SCAN+rVV10 at one k-point, without spin. A cell counts as relaxed if no force is over 0.15 eV/Å. A learned potential proposes how the ions follow a strain or a field, and directions in which it slides are pinned. That can leave one cell's modulus a fifth too high. The moduli are Voigt's averages, an upper bound. Neighbours are counted within 1.32 times the cation's usual distance to its three nearest anions, and their means are over the cations. The mean bond length averages each kind of bond's median. The formation energy is from the elements' crystals and molecules, whose runs had their own cutoff and k-meshes, with no correction. The electrons' responses are plain r²SCAN's. The spectrum is of independent electrons on a finer mesh, with the empty bands raised by HSE06's shift. Tauc's line is fitted where α is 30,000 to 200,000 per cm, and no gap is given where it ends well below the cells' lowest transitions. The index is at 633 nm, from ε∞ in a finite field, with that spectrum's dispersion.", "check_against_measurements": {"summary": "Against measurements on dense films and bulk glasses of oxides and oxynitrides, this method's mean error, and its root-mean-square error in a change, were: density 1% low and 5% (45 cases); Young's modulus 18% low and 21% (29 cases); index 1% high and 3% (34 cases); dielectric constant κ 3% low and 37% (76 cases); Tauc gap 13% low and 23% (31 cases, and 1 with no value). Over amorphous materials of all sorts, they were 1% high and 2% for 50 bond lengths, and 1% high and 13% for 53 coordination numbers. No formation energy or thermal conductivity was compared.", "properties": {"density": {"bar": "met", "least_change_taken_as_resolved": "12%"}, "Young's modulus": {"bar": "missed, with an error in a change of 21% (23% among films), against a bar of 11% and 64% for predicting no change", "least_change_taken_as_resolved": "26%"}, "refractive index": {"bar": "missed, with an error in a change of 4.1% among films, against a bar of 3.5% and 19% for predicting no change", "least_change_taken_as_resolved": "7%"}, "dielectric constant κ": {"bar": "missed, with an error in a change of 37% (45% among films), against a bar of 15% and 90% for predicting no change", "least_change_taken_as_resolved": "57%"}, "Tauc gap": {"bar": "missed, with an error in a change of 23%, against a bar of 9% and 39% for predicting no change", "least_change_taken_as_resolved": "26%"}, "mean bond length": {"bar": "missed, with an error in a change of 2.7% among films, against a bar of 2% and 22% for predicting no change", "least_change_taken_as_resolved": "4%"}, "mean coordination number": {"bar": "missed, with an error in a change of 13% (15% among films), against a bar of 10% and 69% for predicting no change", "least_change_taken_as_resolved": "17%"}}}, "known_limit": "In the comparison with measurements, five of nine films with much La or Zr had a calculated κ of 1.6 to 1.8 times the measured one, though two of LaLuO₃ had a third too little. So a rise in κ that comes from adding either may not be real.", "density_g_per_cm3": {"mean": 6.753, "standard_error": 0.072, "cells": 6}, "youngs_modulus_gpa": {"mean": 148.785, "standard_error": 3.562, "cells": 5}, "refractive_index": {"mean": 2.126, "standard_error": 0.014, "cells": 4}, "static_dielectric_constant": {"mean": 20.308, "standard_error": 1.154, "cells": 4}, "tauc_gap_ev": {"mean": 4.478, "standard_error": 0.075, "cells": 4}, "mean_coordination": {"mean": 6.019, "standard_error": 0.049, "cells": 6}, "mean_bond_length_angstrom": {"mean": 2.105, "standard_error": 0.005, "cells": 6}, "formation_energy_ev_per_atom": {"mean": -3.424, "standard_error": 0.009, "cells": 6}, "reuss_lower_bound_on_youngs_modulus_gpa": 134.113, "neighbours": {"Hf": {"N": {"number": 0.494, "median_distance_angstrom": 2.129}, "O": {"number": 5.595, "median_distance_angstrom": 2.093}}, "Mg": {"N": {"number": 0.233, "median_distance_angstrom": 2.128}, "O": {"number": 5.093, "median_distance_angstrom": 2.053}}, "N": {"Hf": {"number": 1.5, "median_distance_angstrom": 2.129}, "Mg": {"number": 0.385, "median_distance_angstrom": 2.128}, "Zr": {"number": 2.077, "median_distance_angstrom": 2.137}}, "O": {"Hf": {"number": 1.277, "median_distance_angstrom": 2.093}, "Mg": {"number": 0.633, "median_distance_angstrom": 2.053}, "Zr": {"number": 1.514, "median_distance_angstrom": 2.13}}, "Zr": {"N": {"number": 0.587, "median_distance_angstrom": 2.137}, "O": {"number": 5.696, "median_distance_angstrom": 2.13}}}, "spectrum": {"note": "Near and below the gap it includes the defect states that so fast a quench leaves.", "photon_energy_ev": [3.5, 4.0, 4.5, 5.0, 5.5, 6.0, 6.5, 7.0, 7.5], "epsilon_2": [0.0, 0.0, 0.025, 0.302, 1.012, 2.04, 3.246, 4.399, 5.188]}, "notes_on_the_results": {"remarks": ["2 of the 6 melts showed Bragg peaks at first, and ended amorphous only when cooled again, faster.", "Cell 2 gave no elastic constants. They came out unstable, which this method's noise can cause.", "HSE06's highest filled and lowest empty levels at Γ, which may be a defect's, lie 4.38, 4.93, 4.83, 4.18 eV apart in the cells. It puts the six levels on each side of the gap 1.00 eV further apart, on average, than r²SCAN does.", "Tauc's line is fitted to the cells' mean r²SCAN spectrum of independent electrons, raised by that much, where α is 30,000 to 200,000 cm⁻¹. α first reaches 10,000 cm⁻¹ at 4.80 eV and 100,000 cm⁻¹ at 5.50 eV.", "The cells' own indices are 2.123, 2.164, 2.095, 2.120, and those cells' mean density is 6.719 g/cm³."]}, "run_times": ["melt and quench on the learned potential PET-MAD-S 1.6 (with VASP's single points, to correct its pressure), 6 runs (96 to 101 atoms): 6,429 to 9,370 s each on 4 vCPUs (AMD EPYC).", "r²SCAN+rVV10 relaxation in VASP, 6 runs (96 to 101 atoms): 229 to 1,396 s each on 16 vCPUs (AMD EPYC, Intel Xeon).", "r²SCAN response to a field in VASP, 4 runs (96 atoms): 1,296 to 2,192 s each on 16 vCPUs (AMD EPYC).", "r²SCAN+rVV10 force constants in VASP, 4 runs (96 atoms): 437 to 916 s each on 16 vCPUs (AMD EPYC, Intel Xeon).", "r²SCAN+rVV10 elastic constants in VASP, 5 runs (96 to 101 atoms): 882 to 1,302 s each on 16 vCPUs (AMD EPYC, Intel Xeon).", "HSE06 levels in VASP, 4 runs (96 atoms): 218 to 274 s each on 16 vCPUs (AMD EPYC, Intel Xeon).", "r²SCAN optical spectrum in VASP, 4 runs (96 atoms): 549 to 720 s each on 16 vCPUs (AMD EPYC, Intel Xeon).", "r²SCAN+rVV10 elastic constants in VASP, with no result: 809 s on 16 vCPUs (Intel Xeon)."]}